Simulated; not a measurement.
{"formula": "YSc12Al3", "space_group": "P4/mmm", "property": "a calculation that gave no result", "of": {"calculation": "magnetocrystalline anisotropy", "settings": {"functional": "r2SCAN", "self-consistent": false}}, "method": {"name": "magnetocrystalline anisotropy, for the crystal as relaxed in r²SCAN", "program": "dft"}, "notes": ["The remaining notes are on the crystal's structure and ground state.", "r²SCAN can give a metal moments that are too large, or that the real one lacks, and can choose the wrong order."], "caution": "The crystal's structure or ground state is in some doubt; see the notes after the results.", "structure": {"cell": {"a": 4.491, "c": 18.379}, "sites": [["Y", "1a", 0, 0, 0], ["Sc", "1c", 0.5, 0.5, 0], ["Sc", "1d", 0.5, 0.5, 0.5], ["Sc", "2h", 0.5, 0.5, 0.2619], ["Sc", "4i", 0, 0.5, 0.1407], ["Sc", "4i", 0, 0.5, 0.3804], ["Al", "1b", 0, 0, 0.5], ["Al", "2g", 0, 0, 0.2595]], "relaxed_in": "r²SCAN", "starting_structure": "a calculated one from the Alexandria database"}, "ground_state": {"method": "r²SCAN", "program": "dft", "energy_above_hull_meV_per_atom": 70, "magnetic_order": "ferrimagnetic", "kind_of_order_is_decided_in_this_method": false}, "notes_on_the_results": {"notes": ["The anisotropy is not settled, since the spins' response to spin–orbit coupling could not be solved.", "The remaining notes are on the crystal's structure and ground state.", "The magnetic order is undecided, since the lowest states are too close to rank with confidence."]}, "run_times": {"this_calculation": ["r²SCAN single point with force-theorem magnetic anisotropy, stopped by an error (16 atoms, 98 k-points, spin-polarised): 75 s on 16 vCPUs (Intel Xeon)."]}}